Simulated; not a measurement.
{"formula": "BaFeF4", "space_group": "Cmc2_1", "property": "electric field gradients and quadrupole couplings", "method": {"name": "r²SCAN+U (U = 2.5 eV on Fe)", "program": "dft", "known_error": "In our tests on 74 crystals, none a known magnet or with a U, 83 quadrupole couplings lay typically 10% from the measured ones, but small ones can be far off, and in four salts with nearly degenerate d orbitals Fe's Mössbauer splittings were mostly 1.6 to 3 times too large."}, "notes": ["The gradients are for atoms at rest. Vzz is the tensor's principal value of largest size. A coupling is the size of eQVzz/h, for the isotope's tabulated quadrupole moment Q (Stone, IAEA, INDC(NDS)-0833, 2021). A site's number counts its element's sites in the structure's order.", "The gradients are those of the magnetic state, whose order, uneven filling of the orbitals or slight distortion can give a site a gradient or an asymmetry that the structure's symmetry forbids. Where it makes a site's atoms differ, the largest is given. An NQR line leaves out the hyperfine field of that order, which would split it.", "The remaining notes are on the crystal's structure and ground state.", "In our tests on five chlorides and bromides, the gap in r²SCAN with a U was up to 1.5 eV too narrow. We have tested no fluoride, whose gap may be several eV too narrow.", "r²SCAN+U can choose the wrong magnetic order, or give one to a crystal that really has none."], "caution": "The crystal's structure or ground state is in some doubt; see the notes after the results.", "structure": {"cell": {"a": 4.293, "b": 14.907, "c": 5.719}, "sites": [["Ba", "4a", 0, 0.1509, 0], ["Fe", "4a", 0, 0.4124, 0.035], ["F", "4a", 0, 0.0826, 0.5392], ["F", "4a", 0, 0.302, 0.2385], ["F", "4a", 0, 0.3248, 0.7627], ["F", "4a", 0, 0.4677, 0.3867]], "relaxed_in": "r²SCAN+U (U = 2.5 eV on Fe)", "starting_structure": "a measured one from the Crystallography Open Database"}, "values": {"sites": {"Ba": {"Vzz_1e21_V_per_m2": 12.9, "asymmetry": 0.45, "Vzz_axis": "towards a neighbouring F", "isotope": "137Ba", "quadrupole_coupling_size_MHz": 73.8, "highest_NQR_line_MHz": 38.1}, "Fe": {"Vzz_1e21_V_per_m2": 17.3, "asymmetry": 0.12}, "F1": {"Vzz_1e21_V_per_m2": 6.62, "asymmetry": 0.12}, "F2": {"Vzz_1e21_V_per_m2": 3.73, "asymmetry": 0.08}, "F3": {"Vzz_1e21_V_per_m2": 4.0, "asymmetry": 0.38}, "F4": {"Vzz_1e21_V_per_m2": 5.43, "asymmetry": 0.43}}}, "ground_state": {"method": "r²SCAN+U", "program": "dft", "energy_above_hull_meV_per_atom": 0, "magnetic_order": "antiferromagnetic"}, "notes_on_the_results": {"notes": ["The remaining notes are on the crystal's structure and ground state.", "The electrons with a U may settle in several states, and this is the lowest that a search found in this cell."]}, "run_times": {"this_property": ["r²SCAN+U single point with electric field gradients (24 atoms, 120 k-points, spin-polarised): 2.2 min on 16 vCPUs (Intel Xeon)."]}}